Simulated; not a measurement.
{"formula": "ScZr2Zn", "space_group": "P4mm", "property": "orbital make-up of the electronic states", "method": {"name": "r²SCAN, with Löwdin's projections of the states", "program": "our DFT code", "known_error": "In our tests on 61 crystals, our DFT code and VASP agreed within 0.05 eV on a centre and 1 point on a share nine times in ten, but another choice of orbitals often changes a share by 10 to 60% of itself, and typically moves a centre by 0.1 eV, or by 0.3 for an early metal's d and 0.7 for a metal's p."}, "notes": ["Our DFT code projects the states on free atoms' orbitals, made orthogonal by Löwdin's method, and our own script averages over energy, so counts and shares are approximate.", "A shell's centre is the mean energy of the middle 80% of its filled states, over all its element's atoms, and its marks are the means around their 10% and 90% points. Its count includes its share of the bonds, so a formally empty shell has one too.", "In our tests against measurement (in arXiv:1505.05245 and arXiv:2007.11150), r²SCAN put the d states of Zn and Cd 1.6 to 3.2 eV too high.", "Energies are from the Fermi level, and states are counted down to −17 eV. A shell may have gaps between its marks, so its centre is a mean and needn't be a level. Weight in a distant band can pull a mark far out, and the centre too.", "Densities of states are of both spins, and are converged to about 5%, except beside narrow peaks and in dips. Those at the Fermi level are averaged over about 0.1 eV, so beside a steep edge they take in its tail.", "The rest of the states lies in shells that aren't named, such as most elements' outer s, or in no orbital, as between the atoms. Most metals' empty p shells aren't projected on, so their neighbours' counts and shares take in part of that weight.", "The d shell of Sc is wide enough to take in part of the neighbours' states, so its weight in the filled states and at the Fermi level can be too high."], "caution": "The crystal's structure or ground state is in some doubt; see the notes after the results.", "structure": {"cell": {"a": 3.247, "c": 8.047}, "sites": [["Sc", "1a", 0, 0, 0], ["Zr", "1a", 0, 0, 0.4399], ["Zr", "1b", 0.5, 0.5, 0.7112], ["Zn", "1b", 0.5, 0.5, 0.2151]], "relaxed_in": "r²SCAN", "starting_structure": "a calculated one from the Alexandria database"}, "values": {"filled_shells": {"Sc 3d": {"electrons_per_atom": 1.9, "centre_eV": -1.23, "lower_mark_eV": -3.5, "upper_mark_eV": -0.2}, "Zr 4d": {"electrons_per_atom": 3.2, "centre_eV": -1.38, "lower_mark_eV": -3.0, "upper_mark_eV": -0.3}, "Zn 3d": {"electrons_per_atom": 9.9, "centre_eV": -7.25, "lower_mark_eV": -7.4, "upper_mark_eV": -7.1}}, "states_at_the_fermi_level_per_eV_per_atom": 0.9, "mean_states_per_eV_per_atom_in_ranges_from_the_fermi_level": {"−1.5 to 0 eV": 1.03, "−0.3 to 0 eV": 0.95, "0 to 0.3 eV": 0.93, "0 to 1.5 eV": 1.05}, "shares_at_the_fermi_level_percent": {"Zr 4d": 53, "Sc 3d": 28, "the rest": 19}, "states_at_the_fermi_level_per_eV_per_atom_of_its_element": {"Sc 3d": 0.99, "Zr 4d": 0.95, "Zn 3d": 0.016}}, "ground_state": {"method": "r²SCAN", "program": "our DFT code", "energy_above_hull_meV_per_atom": 44, "magnetic_order": "ferromagnetic", "kind_of_order_is_decided_in_this_method": false}, "notes_on_the_results": {"notes": ["Within 1.5 eV of the Fermi level the density of states, per eV and atom and averaged over about 0.1 eV, is highest (1.74) at the upper end of that range. Within 1.5 eV of the Fermi level it is lowest (0.72) at −0.55 eV.", "The remaining notes are on the crystal's structure and ground state.", "The magnetic order is undecided, since the lowest states are too close to rank with confidence. DFT often gives a metal weak moments that the real one lacks, so this one's may not be real."]}, "run_times": {"this_property": ["Our DFT code, r²SCAN single point with density of states (4 atoms, 605 k-points, 3,200-point k-mesh for the density of states, spin-polarised): 91 s on 4 vCPUs (AMD EPYC)."]}}